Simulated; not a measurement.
{"formula": "AlSb", "space_group": "F-43m", "property": "Raman spectrum", "method": {"name": "harmonic modes at Γ, from force constants by displacements in r²SCAN+rVV10, and Born charges and Raman tensors by perturbation theory in r²SCAN, with Placzek's formula for a powder's areas at 532 nm and 300 K, off resonance", "program": "The DFT code, with our own scripts for the modes, their symmetries and their areas", "known_error": "In our tests on 40 insulators, half of 110 measured Raman lines were met within 1.4%, and nine in ten within 7%; the line of largest area was the one that is measured strongest in 8 of 10 crystals (whose spectra we took from memory), and no efficiency was set against a measured one."}, "notes": ["Stability away from Γ wasn't calculated.", "The values leave out spin–orbit coupling.", "The remaining notes are on the crystal's structure and ground state.", "The gap in r²SCAN+rVV10 is typically 20 to 30% too narrow, by our tests.", "With spin–orbit coupling a gap in r²SCAN+rVV10 is usually too narrow, so it needn't be nearer the real one than the gap without."], "caution": "Some of these results are doubtful; see the notes after them.", "structure": {"cell": {"a": 6.159}, "sites": [["Al", "4a", 0, 0, 0], ["Sb", "4c", 0.25, 0.25, 0.25]], "relaxed_in": "r²SCAN+rVV10", "starting_structure": "a measured one from the Crystallography Open Database"}, "values": {"lines_allowed_by_symmetry": 1, "strongest_line_cm-1": 317, "strongest_line_percent_of_area": 100, "strongest_line_efficiency_1e-9_per_cm_per_sr": 1800, "total_efficiency_1e-9_per_cm_per_sr": 1800, "lines": [{"frequency_cm-1": 317, "symmetry": "T2", "area_percent_of_strongest": 100, "kinetic_energy_and_motion": "Al 82%, Sb 18%"}], "optical_modes_by_where_symmetry_allows_them": {"Raman and infrared": "T2"}, "mean_electronic_permittivity": 10.15}, "measured": ["The measured highest Raman-active phonon that isn't an LO mode is 322 cm⁻¹, by Raman scattering, on a film (Lin et al., Solid State Communications, 1998).", "A measured frequency includes anharmonicity, which a harmonic one leaves out, and a mode that the measurement doesn't see can lie higher.", "Measured: electronic permittivity 9.88 (zincblende, 300 K).", "Measured: electronic permittivity 10.3 (286 K).", "Measured: electronic permittivity 10.24."], "ground_state": {"method": "r²SCAN+rVV10", "program": "dft", "energy_above_hull_meV_per_atom": 0, "magnetic_order": "none"}, "notes_on_the_results": {"notes": ["With a least direct gap of only 2.09 eV in r²SCAN+rVV10, the Raman strengths are rough, and in our test a gap of 1.2 eV gave ZnO the wrong strongest line. They grow fast as a gap narrows, so any error in the gap shows in them, and a laser of 2.33 eV that is near the real gap, or above it, gives other strengths, by resonance.", "Polar modes are given at their transverse frequencies, with only the Raman area that is scattered near those. Their longitudinal and oblique waves scatter at other frequencies, up to 337 cm⁻¹, and are left out of the lines, the total and the shares."]}, "run_times": {"this_property": ["r²SCAN+rVV10 finite-difference Γ-point phonons with their ground state (2 atoms, 6×6×6 k-mesh): 12 s on 4 vCPUs (Intel Xeon).", "r²SCAN DFPT permittivity and Born charges with their ground state (2 atoms, 6×6×6 k-mesh, 8×8×8 k-mesh for the field's response in a reduced basis): 19 s on 4 vCPUs (Intel Xeon).", "r²SCAN DFPT Raman tensors and χ⁽²⁾ with their ground state (2 atoms, 6×6×6 k-mesh, 8×8×8 k-mesh for the field's response in a reduced basis): 59 s on 16 vCPUs (Intel Xeon).", "Together these used 18 vCPU-minutes."]}}